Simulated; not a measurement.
{"material": "amorphous SiO₂/largely crystalline HfO₂ with an oxide layer of 75% W and 25% Lu", "family": "dipole layers between amorphous silica and largely crystalline hafnia", "design": {"dopant": "Lu", "codopant": "W", "share": 75}, "added_cations_1e14_per_cm2": {"Lu": 1.81, "W": 5.44}, "method": "Learned potentials made this structure. NEP89 quenched the two films, and PET-MAD relaxed them, and then, with every mass set to 25 u, melted the middle of the stack at 5000 K, held it at 3200 K for 4.5 ps, cooled it to 1400 K in 9 ps and then to 100 K, and relaxed it. r²SCAN at 500 eV (PAW, Γ point, dipole correction) then relaxed it for up to 12 steps, towards 0.12 eV/Å. Atoms tagged 0 stayed where the potentials put them, and those tagged 2 moved as one body. The undoped stacks' and crystalline oxides' values were calculated beforehand in the DFT code, with the same PAW files. A threshold shift is the vacuum step of a blank, which is the same stack with a layer of HfO₂, less this stack's.", "check_against_measurements": "This method missed its check: for six elements, differences between mean shifts were 0.32 V off, where 0.25 was allowed and predicting no change gives 0.44. That supports a large change's direction, and not its size. The other quantities are unchecked. No measured shift was compared for Lu. No measured shift was compared for W.", "limits": "There is no silicon channel, gate metal or fixed charge, and the layer was put at the interface by hand. The potentials have no explicit long-range electrostatics. PET-MAD's energies favour large dipoles more than r²SCAN's do, so it probably exaggerates differences between layers. The slab's free faces can set its gap. The melt's height is fixed by an assumed volume for each oxide, which the added thickness mostly repeats.", "note": "This is one small glass. Its step scatters from glass to glass by 0.6 to 1.2 V, depending on the layer, so only the mean of many is a prediction. A state's shares are as the DFT code divides it among the atoms, and another division would give other shares.", "zero_of_the_shifts": "The blank only adds HfO₂ to HfO₂, which should shift nothing, yet its vacuum step lies 0.26 ± 0.05 V from that of the stack with no layer, for an unknown cause. So the zero of these shifts is unsure by about that much, and those from the blank were mostly more negative than the measured ones. This layer's mean shift is negative from the blank and positive from the stack with no layer, so the calculation doesn't show which way it moves a threshold.", "threshold_shift_of_all_cells_V": {"mean": -0.038, "standard_error": 0.074, "cells": 126, "mean_from_the_stack_with_no_layer": 0.243}, "r2SCAN": {"vacuum_step_hafnia_less_silica_eV": -1.249, "slab_gap_eV": 2.583, "highest_filled_state_shares": {"Si": 0.0, "O": 0.95, "Hf": 0.05, "W": 0.0, "Lu": 0.0}, "lowest_empty_state_shares": {"Si": 0.02, "O": 0.39, "Hf": 0.0, "W": 0.6, "Lu": 0.0}, "threshold_shift_V": -1.153, "largest_force_left_eV_per_angstrom": 0.111, "dopants": {"Lu": {"effective_coordination_number": 5.16, "oxygen_bond_angstrom": 2.225, "share_of_its_oxygens_on_Si": 0.4, "share_of_its_oxygens_on_Hf": 0.2}, "W": {"effective_coordination_number": 4.75, "oxygen_bond_angstrom": 1.853, "share_of_its_oxygens_on_Si": 0.35, "share_of_its_oxygens_on_Hf": 0.23}}, "Si_O_Si_bridges": 41, "oxygens_on_one_Si": 14, "O_O_bonds": 0}, "structure_from_the_learned_potentials": {"cell_angstrom": [10.5, 10.5, 30.0], "elements": "Si O O O O O Si Si Si O O Si O O O O Si O Si O O Si Si O O O Si O O Si O O Si Si O Si O Si O O Si Si Si O O O O O Si O O O O O O O O O Si O O O Si O Si O Si O O O Si O Hf Hf Hf O O O O O O O O O O O O Hf Hf Hf O O Hf Hf Hf O Hf Hf O Hf Hf O O O O O Hf O O O Hf Hf O Hf O O O Hf O Hf O O O O O O O O Hf O O O O O O Hf Hf Hf O Hf O O O O O O O O O O O W Lu O O O W W O O W O O O O O O W O O O W Lu", "tags": "11100010111010010101100000010100011110001100100101010010101101101001010122221122211221111112112221212121112211112111221221111222221221212221112211111111111111111111111111111", "positions_angstrom": [[7.036, 7.583, 13.621], [9.384, 5.145, 9.62], [1.575, 9.064, 11.101], [1.648, 9.165, 5.478], [3.771, 7.743, 5.1], [7.476, 1.032, 5.741], [3.95, 0.843, 11.23], [8.667, 5.42, 8.154], [4.055, 10.101, 17.433], [3.365, 1.503, 14.502], [6.921, 3.718, 11.738], [5.131, 8.196, 5.887], [0.723, 2.272, 14.248], [7.151, 5.95, 8.034], [3.136, 3.356, 7.044], [5.93, 10.186, 14.52], [9.757, 3.975, 6.132], [3.133, 8.957, 16.714], [4.71, 3.02, 7.016], [4.348, 0.495, 9.677], [1.533, 4.33, 9.244], [0.182, 9.459, 6.094], [2.316, 7.725, 5.796], [6.136, 0.165, 7.763], [9.752, 8.157, 5.757], [8.655, 4.036, 7.32], [6.038, 0.501, 6.204], [2.52, 6.807, 11.979], [9.465, 2.635, 5.327], [0.463, 5.286, 10.067], [4.958, 1.707, 6.078], [1.26, 6.576, 5.377], [10.224, 6.617, 5.942], [2.121, 7.644, 10.625], [8.008, 4.972, 15.952], [6.372, 2.206, 11.488], [6.881, 8.802, 12.546], [5.891, 5.716, 7.046], [1.317, 1.88, 8.345], [0.708, 3.971, 6.849], [5.623, 1.216, 8.957], [7.252, 4.589, 13.077], [0.189, 0.71, 8.504], [9.818, 6.382, 7.513], [9.041, 0.967, 14.835], [0.458, 9.828, 7.67], [9.933, 0.17, 5.378], [6.786, 1.584, 10.029], [9.016, 1.282, 6.095], [2.296, 4.058, 13.325], [6.062, 6.858, 5.871], [0.06, 0.435, 10.09], [9.345, 1.273, 7.715], [4.539, 5.926, 7.937], [3.484, 7.676, 9.751], [2.402, 7.455, 7.407], [0.177, 0.184, 12.734], [9.585, 5.311, 5.204], [1.019, 0.06, 11.358], [0.962, 6.825, 9.864], [4.741, 8.423, 7.458], [6.868, 1.064, 12.531], [0.034, 0.8, 14.247], [5.104, 2.772, 8.56], [6.057, 10.181, 12.939], [5.697, 9.625, 5.381], [1.774, 3.389, 7.914], [7.691, 6.17, 12.967], [5.662, 4.224, 6.446], [5.527, 7.113, 14.035], [3.788, 7.325, 8.214], [4.618, 10.188, 12.156], [4.408, 4.416, 24.46], [7.908, 9.668, 24.478], [6.158, 1.751, 23.363], [7.908, 0.636, 23.086], [2.749, 7.232, 21.211], [0.99, 10.392, 15.248], [6.16, 8.374, 24.847], [4.409, 3.163, 22.875], [7.912, 8.418, 22.893], [7.898, 7.206, 19.263], [4.272, 9.838, 19.089], [6.156, 5.563, 24.893], [6.155, 0.317, 24.899], [2.801, 0.683, 17.508], [6.19, 1.988, 21.176], [2.864, 5.996, 19.441], [4.401, 8.596, 20.798], [6.184, 5.908, 19.646], [6.183, 7.258, 21.229], [4.408, 0.635, 23.078], [9.558, 5.912, 19.523], [0.827, 3.248, 20.761], [4.408, 9.67, 24.475], [0.908, 0.637, 23.079], [0.908, 4.417, 24.465], [7.881, 3.35, 20.754], [4.41, 8.415, 22.892], [6.157, 0.696, 19.453], [7.907, 4.416, 24.464], [2.29, 5.587, 17.475], [2.658, 0.32, 24.896], [9.783, 9.733, 20.652], [6.128, 9.779, 20.899], [10.212, 0.118, 17.498], [2.66, 7.006, 23.372], [9.655, 3.124, 24.838], [9.562, 1.978, 21.175], [9.946, 5.842, 17.427], [4.405, 3.362, 20.745], [0.97, 8.473, 20.728], [9.661, 8.376, 24.849], [7.935, 8.63, 20.678], [0.532, 4.209, 18.911], [0.941, 6.873, 19.472], [7.909, 5.891, 23.08], [9.657, 1.754, 23.367], [4.394, 1.87, 19.381], [9.66, 7.007, 23.373], [2.66, 5.564, 24.893], [2.641, 2.048, 21.256], [0.869, 1.669, 19.428], [9.665, 4.516, 21.009], [2.54, 4.481, 20.733], [2.659, 3.124, 24.831], [0.904, 3.164, 22.881], [9.659, 0.319, 24.9], [2.658, 1.753, 23.362], [7.908, 3.164, 22.878], [7.823, 9.97, 19.032], [9.658, 5.564, 24.893], [0.91, 5.889, 23.079], [9.616, 7.281, 21.204], [0.909, 8.414, 22.891], [9.495, 0.742, 19.344], [0.908, 9.671, 24.474], [6.159, 7.006, 23.372], [6.157, 3.122, 24.832], [2.641, 0.714, 19.644], [6.154, 4.528, 21.119], [4.495, 7.22, 19.301], [4.41, 5.889, 23.074], [2.658, 8.376, 24.845], [1.45, 9.467, 18.901], [5.944, 4.565, 14.049], [7.834, 1.962, 19.194], [8.458, 3.68, 13.754], [2.353, 0.996, 11.408], [2.654, 9.768, 21.086], [3.832, 4.064, 15.344], [8.416, 3.294, 15.606], [9.541, 6.725, 15.51], [7.946, 8.048, 14.898], [5.166, 6.107, 16.543], [4.73, 2.244, 11.562], [1.568, 5.812, 13.201], [0.859, 4.586, 17.082], [7.114, 2.244, 16.17], [0.45, 8.123, 16.548], [4.682, 5.69, 14.962], [1.841, 3.02, 16.591], [4.54, 4.721, 19.203], [0.64, 5.052, 15.27], [0.272, 6.92, 13.688], [2.971, 6.31, 14.437], [0.599, 5.085, 11.693], [2.432, 2.882, 14.804], [7.828, 4.716, 19.212], [9.808, 3.135, 16.701], [5.601, 0.089, 17.248], [1.221, 9.644, 16.959], [7.335, 0.032, 15.878]]}, "structure_after_r2SCAN": {"cell_angstrom": [10.5, 10.5, 30.0], "elements": "Si O O O O O Si Si Si O O Si O O O O Si O Si O O Si Si O O O Si O O Si O O Si Si O Si O Si O O Si Si Si O O O O O Si O O O O O O O O O Si O O O Si O Si O Si O O O Si O Hf Hf Hf O O O O O O O O O O O O Hf Hf Hf O O Hf Hf Hf O Hf Hf O Hf Hf O O O O O Hf O O O Hf Hf O Hf O O O Hf O Hf O O O O O O O O Hf O O O O O O Hf Hf Hf O Hf O O O O O O O O O O O W Lu O O O W W O O W O O O O O O W O O O W Lu", "tags": "11100010111010010101100000010100011110001100100101010010101101101001010122221122211221111112112221212121112211112111221221111222221221212221112211111111111111111111111111111", "positions_angstrom": [[7.045, 7.278, 13.701], [9.374, 5.105, 9.613], [1.589, 8.923, 11.114], [1.648, 9.165, 5.478], [3.771, 7.743, 5.1], [7.476, 1.032, 5.741], [4.006, 0.649, 11.278], [8.667, 5.42, 8.154], [3.895, 9.472, 17.315], [3.361, 1.186, 14.358], [7.0, 3.484, 11.781], [5.131, 8.196, 5.887], [0.7, 1.925, 14.214], [7.151, 5.95, 8.034], [3.136, 3.356, 7.044], [6.033, 9.906, 14.458], [9.757, 3.975, 6.132], [2.954, 8.369, 16.568], [4.71, 3.02, 7.016], [4.342, 0.468, 9.68], [1.549, 4.301, 9.246], [0.182, 9.459, 6.094], [2.316, 7.725, 5.796], [6.136, 0.165, 7.763], [9.752, 8.157, 5.757], [8.655, 4.036, 7.32], [6.038, 0.501, 6.204], [2.531, 6.61, 11.975], [9.465, 2.635, 5.327], [0.448, 5.205, 10.067], [4.958, 1.707, 6.078], [1.26, 6.576, 5.377], [10.224, 6.617, 5.942], [2.137, 7.508, 10.655], [7.973, 4.4, 15.96], [6.451, 1.974, 11.516], [6.938, 8.44, 12.561], [5.891, 5.716, 7.046], [1.317, 1.88, 8.345], [0.708, 3.971, 6.849], [5.603, 1.203, 8.953], [7.322, 4.243, 13.182], [0.189, 0.71, 8.504], [9.818, 6.382, 7.513], [8.995, 0.657, 14.81], [0.458, 9.828, 7.67], [9.933, 0.17, 5.378], [6.798, 1.514, 9.994], [9.016, 1.282, 6.095], [2.298, 3.766, 13.241], [6.062, 6.858, 5.871], [0.128, 0.381, 10.085], [9.345, 1.273, 7.715], [4.539, 5.926, 7.937], [3.486, 7.605, 9.765], [2.402, 7.455, 7.407], [0.114, -0.058, 12.672], [9.585, 5.311, 5.204], [1.043, -0.083, 11.351], [0.954, 6.736, 9.89], [4.741, 8.423, 7.458], [6.992, 0.731, 12.419], [-0.012, 0.468, 14.208], [5.104, 2.772, 8.56], [6.157, 9.881, 12.877], [5.697, 9.625, 5.381], [1.774, 3.389, 7.914], [7.816, 5.834, 13.218], [5.662, 4.224, 6.446], [5.546, 6.784, 14.091], [3.788, 7.325, 8.214], [4.72, 9.918, 12.077], [4.232, 3.72, 24.352], [7.732, 8.973, 24.37], [5.982, 1.056, 23.256], [7.732, -0.059, 22.978], [2.559, 6.56, 21.125], [0.873, 9.97, 15.172], [5.983, 7.679, 24.74], [4.233, 2.468, 22.767], [7.736, 7.722, 22.785], [7.716, 6.548, 19.135], [4.072, 9.16, 18.963], [5.98, 4.868, 24.785], [5.978, -0.378, 24.792], [2.636, 0.068, 17.4], [6.026, 1.306, 21.07], [2.635, 5.286, 19.415], [4.214, 7.907, 20.684], [5.988, 5.226, 19.499], [6.013, 6.57, 21.103], [4.232, -0.06, 22.97], [9.383, 5.286, 19.42], [0.693, 2.596, 20.664], [4.231, 8.975, 24.367], [0.731, -0.058, 22.971], [0.732, 3.722, 24.358], [7.723, 2.679, 20.643], [4.234, 7.72, 22.784], [5.987, 0.026, 19.353], [7.73, 3.72, 24.356], [2.237, 5.168, 17.343], [2.482, -0.375, 24.788], [9.584, 9.056, 20.572], [5.936, 9.096, 20.779], [9.941, -0.491, 17.34], [2.483, 6.31, 23.265], [9.478, 2.428, 24.731], [9.408, 1.301, 21.074], [9.879, 5.294, 17.358], [4.244, 2.682, 20.65], [0.784, 7.84, 20.643], [9.485, 7.681, 24.741], [7.736, 7.947, 20.57], [0.675, 3.715, 18.856], [0.763, 6.286, 19.393], [7.732, 5.196, 22.972], [9.481, 1.059, 23.26], [4.227, 1.189, 19.282], [9.483, 6.312, 23.266], [2.484, 4.869, 24.785], [2.471, 1.352, 21.148], [0.695, 1.055, 19.299], [9.526, 3.83, 20.84], [2.419, 3.808, 20.784], [2.483, 2.429, 24.723], [0.727, 2.468, 22.774], [9.483, -0.376, 24.792], [2.482, 1.058, 23.254], [7.731, 2.469, 22.77], [7.652, 9.301, 18.915], [9.482, 4.869, 24.786], [0.733, 5.193, 22.971], [9.412, 6.597, 21.099], [0.732, 7.719, 22.784], [9.34, 0.066, 19.259], [0.732, 8.975, 24.366], [5.982, 6.311, 23.264], [5.981, 2.427, 24.725], [2.464, 0.061, 19.536], [5.987, 3.848, 20.98], [4.27, 6.522, 19.224], [4.233, 5.194, 22.967], [2.482, 7.681, 24.738], [1.199, 8.905, 18.78], [5.952, 4.232, 14.061], [7.684, 1.282, 19.107], [8.457, 3.236, 13.795], [2.408, 0.8, 11.498], [2.47, 9.092, 20.963], [3.824, 3.718, 15.3], [8.413, 2.711, 15.642], [9.421, 6.17, 15.424], [7.922, 7.759, 15.003], [5.23, 5.672, 16.587], [4.818, 2.008, 11.697], [1.612, 5.543, 13.173], [0.844, 4.106, 16.997], [7.117, 1.698, 16.272], [0.331, 7.598, 16.382], [4.708, 5.323, 14.996], [1.887, 2.576, 16.502], [4.326, 4.029, 19.104], [0.616, 4.566, 15.194], [0.303, 6.586, 13.737], [3.005, 5.973, 14.416], [0.59, 4.899, 11.668], [2.42, 2.549, 14.702], [7.674, 4.057, 19.106], [9.818, 2.619, 16.737], [5.448, -0.545, 17.149], [1.052, 9.122, 16.848], [7.364, -0.534, 15.954]]}, "run_times": ["melt and quench of 2 cells with the learned potential PET-MAD, 64 runs (173 atoms): 2,756 to 6,761 s each on 4 vCPUs (AMD EPYC, Intel Xeon).", "r²SCAN relaxation, 127 runs (173 atoms): 136 to 1,190 s each on 16 vCPUs (AMD EPYC, Intel Xeon).", "HSE06 single point, 4 runs (173 atoms): 491 to 932 s each on 16 vCPUs (AMD EPYC, Intel Xeon)."]}